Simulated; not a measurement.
{"formula": "Sc2Ru5ZnB2", "space_group": "P4/mbm", "property": "plasma frequency and Fermi velocity", "method": {"name": "r²SCAN", "program": "The DFT code and BoltzTraP2 26.3.1", "known_error": "In our tests on 28 metals, its plasma frequencies missed the measured ones by 13% in the median and were mostly too high, most of all in the magnets Fe and FeSn, at 1.7 and 2.6 times the measured."}, "notes": ["BoltzTraP2 interpolated the bands from 3630 irreducible k-points. The sums over the Fermi surface are at 300 K, without spin–orbit coupling. The plasma frequency is Drude's, unscreened. All electrons are taken to have one mean free path λ, which isn't calculated. Correlations that make electrons heavier are left out."], "values": {"plasma_frequency_eV": 3.97, "rms_fermi_velocity_1e5_m_per_s": 3.13, "resistivity_times_mean_free_path_1e-16_ohm_m2": 11.7, "lowest_plasma_frequency_eV": 2.39, "highest_plasma_frequency_eV": 6.0, "resistivity_times_mean_free_path_along_best_axis_1e-16_ohm_m2": 5.93, "resistivity_times_mean_free_path_along_worst_axis_1e-16_ohm_m2": 23.0}, "structure": {"cell": {"a": 9.284, "c": 3.024}, "sites": [["Sc", "4g", 0.1738, 0.6738, 0], ["Ru", "2c", 0, 0.5, 0.5], ["Ru", "8j", 0.0718, 0.2147, 0.5], ["Zn", "2a", 0, 0, 0], ["B", "4g", 0.3737, 0.8737, 0]], "relaxed_in": "r²SCAN", "starting_structure": "a calculated one from the Alexandria database"}, "ground_state": {"method": "r²SCAN", "program": "dft", "energy_above_hull_meV_per_atom": 20, "magnetic_order": "none"}, "notes_on_the_results": {"notes": ["The plasma frequency is 2.39 eV in the ab plane and 6.00 along c, with a root mean square of 3.97. On their own k-mesh, these sums have 0.80 states per eV and atom at the Fermi level.", "The resistivity times λ is 23.0 × 10⁻¹⁶ Ω m² in the ab plane and 5.93 along c, with a harmonic mean of 11.7."]}, "run_times": {"this_property": ["r²SCAN single point with band energies, 16 runs (20 atoms, 162 k-points): from 8 s (bands at 45 k-points) to 81 s (bands at 690 k-points) on 16 vCPUs, summing to 13 min.", "BoltzTraP2, band interpolation and Boltzmann transport, 5 runs (20 atoms, 15 bands): from 4 s (45 irreducible k-points) to 17 s (1,380 irreducible k-points) on 4 vCPUs (Intel Xeon), summing to 37 s.", "BoltzTraP2, band interpolation and Boltzmann transport (20 atoms, 15 bands, 3,630 irreducible k-points): 78 s on 32 vCPUs (AMD EPYC).", "Together these used 4.2 vCPU-hours."]}}